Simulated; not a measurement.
{"title": "Electromigration: the electrons' wind on dissolved Re as it jumps into a vacancy of Au", "method": "Plane-wave PAW DFT, at 570 eV with a Fermi–Dirac smearing of 0.1 eV and no spin–orbit coupling, in a cell of 64 sites at the cold lattice. r²SCAN relaxed this named jump's ends, from shaken starts, and its path, by a nudged elastic band of five images, and searched its start and top for lower electronic states. Other routes through the crystal weren't searched here. On a spline through that band, and with no further relaxation, 27 images (half of them by symmetry) gave self-consistent Hamiltonians on 4×4×4 k-points, which the program projected on s, p and d orbitals on 2×2×2. The highest energy is that of a parabola through the top three. The wind is from our own script, and not from that program. It sets each Hamiltonian into the infinite crystal, solves for the scattered waves at the Fermi level (broadened by 0.06 eV) to all orders, fills them as a current would with one relaxation time for all, in both spins, and sums their work on the atom and its yielding neighbours. Between images it interpolates the Hamiltonians by a cubic, and takes more points of that wherever the force peaks. PBEsol and RPBE take the same path, scaled to each one's own volume of the crystal, and start from the same spin state. This is a jump in the bulk, whereas atoms in a thin line mostly move along its boundaries and faces.", "our tests": "From cells of 64 sites to ones of 108 or 125, r²SCAN's K changed by 1 to 11% for the own atoms of Al, Cu and Mo, by 9 µΩ·cm (over half of a value near zero) for Rh's, and by 40% for Ni in NiAl. From about 100 sites to twice as many, it changed by 7% for that jump and by 4% for one of Al in CuAl2. Twice as many images changed it by 2% or less for Mn in Cu and Nb in Al3Nb, by 3 and 12 µΩ·cm (17% and nearly all, of values near zero) for Ir in IrAl and Rh in RhSi, and by 6 to 48% for Co in Cu, Rh, Ir, W and Co2Si, whose electronic state seems to switch on the way. A band of 11 images changed it by at most 5% in five crooked jumps, and twice the broadening raised Mo's by 11%. On unrelaxed jumps in PBEsol, a rough second route through the program's own linear response gave the force at the top within about 15% in Cu and Al and 35% in Mo. The single relaxation time is untested, and matters most where electrons and holes nearly cancel.", "lab check": "This method missed its lab check. Against 14 firmly measured effective charges times resistivities, nearly all in noble or simple metals, the main method had the wrong sign in 1 (sodium, whose cold cell distorted), and erred by a factor of 1.7 on average, with a wrong sign counted as tenfold. Against 14 less certain ones it had the wrong sign in 4, and the factor was 3.3. In transition metals its sign was wrong in 3 of 4. Most measurements include the direct force, and laboratories differ severalfold. We found none for Ru, Mo, Rh, Ir, W or a compound.", "host": {"formula": "Au", "structure": "fcc", "space group": "Fm-3m (225)", "a, b and c in r²SCAN, Å": [4.124, 4.124, 4.124]}, "jump": {"sites": "from the Au site to another", "length, Å": 2.92, "in units of a, b and c": [0.0, 0.5, 0.5]}, "result": {"about": "K is the current's work over the whole jump, divided by the jump's length, the charge e and the current density. It's negative where the atom is pushed along the electrons' flow, towards the anode, and K over the metal's resistivity is the wind's part of this jump's effective charge Z*. The field's direct force isn't in it. An element's measured Z* combines all the jumps that carry it through the crystal, and a solute's also has the flow of vacancies around it.", "the wind's coefficient K, in µΩ·cm, for a current along the jump": {"r²SCAN": -299, "PBEsol": -538, "RPBE": -387}, "K with the Fermi level 0.05 eV lower and higher, in r²SCAN": [-290, -308], "direction": "As calculated, with the current along the jump, the wind pushes it along the electrons' flow in each method, and their range is 59% of their mean. This record's doubts may reach the sign too.", "the size of its mean force at 10 MA/cm², in r²SCAN, eV/µm": 0.3, "the highest energy over the start, with no current, eV": {"r²SCAN": 1.03, "PBEsol": 1.45, "RPBE": 1.03}, "rates": {"about": "The common logarithm of (kT/h) exp(−E/kT), per second, for this jump once the vacancy is there, with the highest energy as E. The prefactor is assumed, so it may be a power of ten or two off. In our tests, larger cells changed such barriers by up to 7%, or by up to about 2.5 powers of ten at 105 °C.", "105 °C": {"r²SCAN": -0.8, "PBEsol": -6.4, "RPBE": -0.8}, "400 °C": {"r²SCAN": 5.4, "PBEsol": 2.3, "RPBE": 5.4}}}, "along the path, in r²SCAN": {"the atom's progress along the jump at each image, Å": [-0.08, -0.05, -0.02, 0.04, 0.11, 0.21, 0.34, 0.49, 0.64, 0.8, 0.97, 1.13, 1.29, 1.46, 1.62, 1.79, 1.95, 2.11, 2.27, 2.43, 2.58, 2.7, 2.81, 2.88, 2.93, 2.97, 3.0], "energy at each image, eV": [0.0, 0.0, 0.02, 0.06, 0.12, 0.2, 0.33, 0.49, 0.66, 0.81, 0.92, 0.98, 1.02, 1.03, 1.02, 0.98, 0.92, 0.81, 0.66, 0.49, 0.33, 0.2, 0.12, 0.06, 0.02, 0.0, 0.0], "K in each stretch between images, µΩ·cm (none where the atom advances under 0.08 Å, though the work there counts in the whole)": [null, null, null, null, -367, -325, -287, -258, -239, -233, -230, -228, -230, -229, -229, -230, -231, -240, -258, -288, -325, -364, null, null, null, null], "its nearest atoms in r²SCAN, Å": {"at the start": ["1 Au at 2.78", "1 Au at 2.79", "3 Au at 2.80", "4 Au at 2.85", "2 Au at 2.87"], "at the top": ["4 Au at 2.67", "2 Au at 2.87", "2 Au at 2.88"]}, "its moment at each image, μB": [2.3, 2.3, 2.4, 2.4, 2.5, 2.6, 2.7, 2.8, 2.8, 2.9, 2.9, 2.9, 2.9, 2.9, 2.9, 2.9, 2.9, 2.9, 2.8, 2.8, 2.7, 2.6, 2.5, 2.4, 2.4, 2.3, 2.3], "the whole defect's resistivity, µΩ·cm per at.%": {"by our script, with Ziman's formula, along the jump": {"at the start": 10.9, "at the middle image": 6.65}, "at the start, as a mean over directions": {"by that formula": 11.3, "by the program's own solver, in r²SCAN": 10.7}}}, "doubts": ["Some of these results are doubtful; see the notes after them."], "series": ["The electrons' wind on dissolved Re in conductors for wiring", "The electrons' wind on atoms that jump 2.92 Å into a vacancy of Au"], "structures, in r²SCAN": {"crystal": {"primitive vectors, Å": [[0.0, 2.0622, 2.0622], [2.0622, 0.0, 2.0622], [2.0622, 2.0622, 0.0]], "atoms, Å": ["Au 0 0 0"], "supercell, in primitive vectors": [[4, 0, 0], [0, 4, 0], [0, 0, 4]]}, "the jump's two sites, Å": [[0.0, 0.0, 0.0], [0.0, 2.0622, 2.0622]], "the atom and its nearest at the start, from its first site": ["Re -0.004 -0.057 -0.056", "Au 0 -2.025 -2.026", "Au -1.857 0.075 2.031", "Au -1.868 2.022 0.08", "Au 1.863 2.026 0.069", "Au 1.868 0.083 2.023", "Au 2.048 -2.029 -0.004", "Au -2.052 -0.006 -2.035", "Au -2.048 -2.042 0.004", "Au 2.045 0.002 -2.043", "Au 0.006 -2.045 2.009", "Au -0.007 2.004 -2.048", "Au -0.002 -4.17 0", "Au -4.118 0.006 0.012", "Au -0.002 -0.001 -4.173", "Au 4.12 0.012 0.006", "Au -0.001 4.157 0.037", "Au 0.004 0.038 4.163"], "the atom and its nearest at the top, from its first site": ["Re 0 1.031 1.032", "Au 2.253 2.039 0.023", "Au -2.253 0.023 2.039", "Au -2.252 2.043 0.022", "Au 2.252 0.019 2.041", "Au -0.008 -1.736 1.786", "Au 0.008 3.798 0.276", "Au -0.003 0.266 3.803", "Au 0.003 1.797 -1.741", "Au 2.104 2.094 4.084", "Au -2.104 2.097 4.081", "Au -2.105 4.081 2.098", "Au 2.104 -0.035 -2.018", "Au -2.104 -0.032 -2.021", "Au 2.105 -2.019 -0.035", "Au -2.109 -2.022 -0.038", "Au 2.109 4.084 2.1", "Au 0.001 4.054 4.055", "Au -0.001 -1.992 -1.993"]}, "notes_on_the_results": {"doubts": ["The band itself, on fewer k-points, had its top at 1.49 eV.", "The functionals differ widely here. A magnetic defect's scattering depends on how near each puts its spin-split levels to the Fermi level, so the first one's value is no surer than the others'.", "The search found moments, which the wind's runs have, but the path was relaxed without them.", "Even the cell's outer half moves by 0.07 Å (rms), so the strain fills the cell. "]}, "run_times": ["r²SCAN relaxation of the perfect crystal (1 atoms): 6 s on 8 vCPUs (AMD EPYC).", "r²SCAN relaxations and nudged elastic band in the DFT code (63 atoms): 6,018 s on 16 vCPUs (Intel Xeon Platinum 8375C).", "r²SCAN single points along a jump, with their models in local orbitals, in the DFT code (63 atoms): 5,067 s on 16 vCPUs (AMD EPYC).", "PBEsol stresses of the perfect crystal, for its volume, in the DFT code (1 atoms): 8 s on 8 vCPUs (AMD EPYC).", "PBEsol single points along a jump, with their models in local orbitals, in the DFT code (63 atoms): 4,758 s on 16 vCPUs (Intel Xeon).", "RPBE stresses of the perfect crystal, for its volume, in the DFT code (1 atoms): 7 s on 8 vCPUs (AMD EPYC).", "RPBE single points along a jump, with their models in local orbitals, in the DFT code (63 atoms): 5,121 s on 16 vCPUs (Intel Xeon).", "r²SCAN residual resistivity in the DFT code (63 atoms): 409 s on 16 vCPUs (Intel Xeon 6975P-C)."]}